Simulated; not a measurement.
{"formula": "Pt2NbAl", "space_group": "P4/mmm", "property": "optical response and colour of a metal", "method": {"name": "r²SCAN", "program": "dft", "known_error": "In our tests on 21 metals, its reflectance near 633 nm missed the measured one by 4 percentage points in the median, but by 19 to 28 in copper, TiN and AuAl₂, and in an earlier test by 38 in VN."}, "notes": ["The spectrum is that of independent particles, without local fields or spin–orbit coupling. The free electrons' damping isn't calculated, but taken as 0.1 eV. The transitions between bands are smeared by 0.1 eV, and their lifetimes, which would smooth peaks and dips, are left out.", "A reflectance is a flat surface's at normal incidence, and the colour is that of its mirror reflection in daylight. They and ε are means over polarisations. The film is free-standing and has that mean ε, and the sunlight is AM1.5G. The sphere is far smaller than the wavelength, and a value for a range is a mean over photon energy.", "The lowest plasmon is taken as the first energy at which ε₁ rises through zero with an ε₂ under 2, or under 5 if that zero is sharp. The strongest peak of energy loss can lie far higher. Over 8 eV ε₁ often grazes zero, so the plasmon can be many eV wide, and another zero could have counted. Its energy hasn't been tested against measurement."], "values": {"unscreened_plasma_energy_of_free_electrons_eV": 5.72, "least_unscreened_plasma_energy_over_polarisations_eV": 4.94, "polarisation_of_plasmon_and_onset": "across c", "lowest_plasmon_eV": 17.05, "interband_onset_eV": null, "reflectance_percent": {"450 nm": 46, "550 nm": 48, "633 nm": 53, "650 nm": 54}, "permittivity_at_633_nm": {"ε1": -2.0, "ε2": 16}, "interband_ε2": {"0.5 eV": 45, "0.75 eV": 36, "1 eV": 29, "1.25 eV": 27, "1.5 eV": 24, "2 eV": 15, "3 eV": 14, "5 eV": 11}, "plasmonic_quality_−ε1/ε2_at_633_nm": 0.13, "colour_CIELAB": {"L*": 75, "a*": 3, "b*": 4, "C*": 5}, "sunlight_absorbed_by_an_opaque_piece_percent": 40, "daylight_through_a_10_nm_film_percent": 30, "width_of_hyperbolic_range_eV": 0.0, "absorption_of_a_small_sphere_in_water_um2_per_um3": {"400 to 700 nm": 16, "700 to 1350 nm": 5.4}, "mean_interband_ε2_from_800_to_2500_nm": 31}, "structure": {"cell": {"a": 2.872, "c": 7.38}, "sites": [["Pt", "2g", 0, 0, 0.2788], ["Nb", "1c", 0.5, 0.5, 0], ["Al", "1d", 0.5, 0.5, 0.5]], "relaxed_in": "r²SCAN", "starting_structure": "a calculated one from the Alexandria database"}, "ground_state": {"method": "r²SCAN", "program": "dft", "energy_above_hull_meV_per_atom": 31, "magnetic_order": "none"}, "notes_on_the_results": {"notes": ["The free electrons' plasma energy is 5.72 eV (6.1 across c and 4.9 along c). The plasmon is given for light polarised across c, where the crystal conducts best. That polarisation's ε₁ first rises through zero at 2.30 eV, but with an ε₂ of 13 that is too damped to count as a plasmon. The lowest zero that is sharp, or has little loss, is the plasmon at 17.05 eV.", "For light polarised across c, the ε₂ of the transitions between bands is already over 1 at 0.3 eV, the lowest energy that is looked at, so no onset is given. A clear window, in which it stays under 1 just above the plasmon, is looked for only where the plasmon lies under 5 eV.", "At 633 nm, depending on the polarisation, it reflects 53% across c and 51% along c, a contrast of 2 points.", "The absorption of a small sphere of it in water has no strong, clear peak between 0.5 and 5 eV, but rises to 44 μm² per μm³ by 5 eV. The sphere's plasmon needs ε₁ near −3.5 and a small ε₂.", "From 3.50 eV to 4.16 eV, ε₁ is negative for one polarisation and positive for another, and that is the widest of several such stretches. But to count as hyperbolic it has to be larger in size than ε₂ in both, and no such range is 0.05 eV wide. Within that stretch it comes nearest at 3.68 eV, where ε is 3.0 + 13i across c and −2.2 + 14i along c."]}, "run_times": {"this_property": ["r²SCAN single point with independent-particle optics (4 atoms, 968 k-points, 484-point k-mesh for the optics, 62 bands, k·p interpolation between the k-points): 29 s on 4 vCPUs (AMD EPYC)."]}}